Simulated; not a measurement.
{"formula": "MgCu2Al5", "space_group": "Immm", "property": "relaxed structure and formation energy", "method": {"name": "r²SCAN", "program": "dft", "known_error": "On alloys and other crystals with few anions or none in our tests, it missed measured formation enthalpies by 0.05 eV per atom and volumes by 1.5% on average. Its competing phases and elements may have used any of our builds. Put on one zero, their energies agreed within 0.13 meV per atom in nine of ten, but about one magnetic run in fifty ended in another state."}, "notes": ["DFT took every step of the relaxation. No distortion of lower symmetry was looked for, except any that an order of spins or orbitals brings, so the crystal may be unstable against one.", "The hull is built from a list of measured and predicted phases of these elements, in the same method. Most of those were relaxed by a learned potential and then loosely by DFT, which in a few left the potential's cell as it was.", "In our tests the cohesive energies of 22 transition metals missed by 0.4 eV per atom on average, and a compound carries its elements' errors in proportion.", "The states at the Fermi level are averaged over about 0.1 eV.", "A label such as Al1 counts that element's sites, in the structure's order.", "The formation energy is relative to hcp Mg, fcc Cu and fcc Al.", "Our list of phases has no other structure of this formula, so none was compared."], "caution": "Some of these results are doubtful; see the notes after them.", "structure": {"cell": {"a": 3.037, "b": 8.024, "c": 10.118}, "sites": [["Mg", "2a", 0, 0, 0], ["Cu", "4j", 0.5, 0, 0.2445], ["Al", "2d", 0.5, 0, 0.5], ["Al", "8l", 0, 0.2181, 0.3609]], "relaxed_in": "r²SCAN", "before_relaxation": {"source": "a calculated one from the Alexandria database", "space_group": "Immm", "cell": {"a": 3.223, "b": 8.018, "c": 9.95}, "sites": [["Mg", "2a", 0, 0, 0], ["Cu", "4j", 0.5, 0, 0.2434], ["Al", "2d", 0.5, 0, 0.5], ["Al", "8l", 0, 0.2151, 0.3595]]}}, "values": {"formation_energy_eV_per_atom": -0.091, "energy_above_hull_meV_per_atom": 85, "cohesive_energy_eV_per_atom": 3.52, "band_gap_eV": 0.0, "states_at_fermi_level_per_eV_per_atom": 0.25, "unenhanced_sommerfeld_coefficient_mJ_per_K2_per_mol_of_atoms": 0.59, "density_g_per_cm3": 3.86, "volume_Å3_per_atom": 15.41, "magnetic_order": "none", "dimensions_of_bonding": 3, "is_polar": false, "nearest_neighbours_Å": {"Cu–Al": 2.5, "Mg–Cu": 2.9}, "neighbours": {"Mg": "4 Cu at 2.90 Å, 2 Mg at 3.04 Å and 8 Al at 3.07 Å", "Cu": "7 Al (2 at 2.50, 1 at 2.59 and 4 at 2.60 Å), 2 Mg at 2.90 Å and 2 Cu at 3.04 Å", "Al1": "2 Cu at 2.59 Å and 10 Al (8 at 2.71 and 2 at 3.04 Å) [cuboctahedron]", "Al2": "3 Cu (1 at 2.50 and 2 at 2.60 Å), 7 Al at 2.71 to 3.04 Å and 2 Mg at 3.07 Å"}, "lowest_mixture_of_other_formulas": [{"formula": "MgCuAl2", "space_group": "Cmcm", "share_of_atoms": 0.5, "formation_energy_eV_per_atom": -0.192, "structure_is_from": "the Materials Project"}, {"formula": "CuAl2", "space_group": "Fm-3m", "share_of_atoms": 0.375, "formation_energy_eV_per_atom": -0.211, "structure_is_from": "the Materials Project"}, {"formula": "Al", "share_of_atoms": 0.125}], "energy_above_that_mixture_meV_per_atom": 85, "lower_form_from_a_second_start": {"space_group": "Immm", "cell": {"a": 3.812, "b": 7.48, "c": 9.148}, "sites": [["Mg", "2a", 0, 0, 0], ["Cu", "4j", 0.5, 0, 0.235], ["Al", "2d", 0.5, 0, 0.5], ["Al", "8l", 0, 0.187, 0.3459]]}}, "notes_on_the_results": {"notes": ["Started from a learned potential's guess instead, DFT relaxes the crystal into another form, with space group Immm and 16.30 Å³ per atom, which is 20 meV per atom lower, and which the energy above the hull doesn't count.", "Neighbours in that form: Mg has 4 Cu at 2.87 Å and 8 Al at 3.33 Å. Cu has 7 Al (1 at 2.42, 2 at 2.46 and 4 at 2.57 Å) and 2 Mg at 2.87 Å. Al1 has 2 Cu at 2.42 Å (180° apart) and 8 Al at 2.75 Å. Al2 has 3 Cu (1 at 2.46 and 2 at 2.57 Å), 6 Al at 2.75 to 2.82 Å and 2 Mg at 3.33 Å. The shortest Mg–Mg distance is 3.81 Å and Cu–Cu 3.81 Å.", "The other values and the later notes are of the crystal, and not of that form.", "No moments survive from a start with parallel spins."]}, "run_times": {"relaxation_and_ground_state": ["The learned potential PET-MAD, first guess at the structure, which DFT may not use (8 atoms): 11 s on 4 vCPUs (Intel Xeon).", "r²SCAN single point, 8 runs (8 atoms): from 5 s (288 k-points, light settings) to 12 s (768 k-points) on 4 vCPUs (AMD EPYC), summing to 70 s.", "r²SCAN relaxation, 4 runs (8 atoms): from 7 s (288 k-points, 7 steps) to 9 s (768 k-points, 5 steps) on 16 vCPUs (AMD EPYC), summing to 33 s.", "r²SCAN relaxation (8 atoms, 135 k-points, 7 steps): 12 s on 4 vCPUs (AMD EPYC).", "r²SCAN single point with band energies (8 atoms, 375 k-points, bands at 306 k-points): 5 s on 16 vCPUs (AMD EPYC).", "Together these used 16 vCPU-minutes."]}}